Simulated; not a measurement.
{"formula": "(NO)(IF5)(NO3)", "space_group": "P-1", "property": "spin–orbit splittings at the band edges", "method": {"name": "r²SCAN with spin–orbit coupling", "program": "dft", "known_error": "In our tests on 11 semiconductors with no atom heavier than tellurium, r²SCAN's split-off energies were typically 5% under the measured ones (in Carrier and Wei, arXiv:cond-mat/0403409), while its gaps are usually too narrow, and its spin splittings have had only one test against measurement (Sakano et al., arXiv:1205.3005)."}, "notes": ["The bands, and so the gap, were made self-consistent with spin–orbit coupling, with no atom moved.", "The crystal has an inversion, which with time reversal keeps every level twofold, so no band's spins are split.", "Coordinates of k are in the reciprocal axes of the conventional cell."], "caution": "The crystal's structure or ground state is in some doubt; see the notes after the results.", "values": {"r²SCAN_gap_without_the_coupling_eV": 1.99, "r²SCAN_gap_with_the_coupling_eV": 1.99, "valence_top_at": "zone-boundary point k = (0.5, 0, −0.5)", "conduction_bottom_at": "zone-boundary point k = (0.5, −0.5, 0)", "valence_spin_splitting_meV": 0, "valence_spin_splitting_coefficient_α_eV_Å": 0, "conduction_spin_splitting_meV": 0, "conduction_spin_splitting_coefficient_α_eV_Å": 0}, "structure": {"cell": {"a": 4.683, "b": 7.639, "c": 9.521, "alpha": 110.79, "beta": 97.34, "gamma": 89.83}, "sites": [["N", "2i", 0.0857, 0.3718, 0.3195], ["N", "2i", 0.3919, 0.7167, 0.5196], ["I", "2i", 0.4617, 0.821, 0.2081], ["O", "2i", 0.0366, 0.3312, 0.1973], ["O", "2i", 0.1971, 0.6745, 0.4066], ["O", "2i", 0.3826, 0.6434, 0.6175], ["O", "2i", 0.4099, 0.1693, 0.4683], ["F", "2i", 0.1573, 0.6505, 0.088], ["F", "2i", 0.1712, 0.0386, 0.7276], ["F", "2i", 0.3085, 1.0028, 0.1264], ["F", "2i", 0.343, 0.3924, 0.7776], ["F", "2i", 0.3944, 0.2573, 0.9745]], "relaxed_in": "r²SCAN+rVV10", "starting_structure": "a calculated one from the Materials Project"}, "ground_state": {"method": "r²SCAN+rVV10", "program": "dft", "energy_above_hull_meV_per_atom": 27, "magnetic_order": "none"}, "notes_on_the_results": {"notes": ["Without the coupling, neither edge is a threefold level that lies clear of the other bands, so no split-off energy is given.", "The remaining notes are on the crystal's structure and ground state.", "In our tests on crystals of molecules, so narrow a gap in r²SCAN+rVV10 was typically 25 to 40% narrower than HSE06's, which may itself be too narrow."]}, "run_times": {"this_property": ["r²SCAN single point (24 atoms, 30 k-points): 15 s on 4 vCPUs (AMD EPYC).", "r²SCAN single point (24 atoms, 140 k-points): 13 s on 16 vCPUs (AMD EPYC).", "r²SCAN single point with band energies, 2 runs (24 atoms, 30 k-points): 11 s (bands at 29 k-points) and 13 s (bands at 129 k-points) on 16 vCPUs (AMD EPYC).", "r²SCAN+SOC single point with band energies (24 atoms, 30 k-points, with a search for the band edges over many further k-points): 14 s on 16 vCPUs (AMD EPYC).", "Together these used 15 vCPU-minutes."]}}